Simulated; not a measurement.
{"formula": "AgMgF3", "space_group": "Pm-3m", "property": "elastic stiffness", "method": {"name": "r²SCAN, from the stresses under strains of about 1% with the atoms relaxed, at 0 K", "program": "dft", "known_error": "In our tests of r²SCAN on semiconductors and insulators without moments, the bulk modulus was typically 6% from the measured one (167 crystals), and the shear modulus 4%, mostly too high (57)."}, "notes": ["The constants are the independent ones, in Voigt's notation.", "The first three moduli are a polycrystal's, as Hill's means of Reuss's and Voigt's bounds, and they give the sound speeds and the Debye temperature. The hydrostatic bulk modulus is a single crystal's, in the limit of zero pressure. The minimum conductivity is Cahill's estimate of what vibrations alone would carry in the same solid fully disordered, at high temperature, and isn't the crystal's.", "An elastically stable crystal can still have unstable vibrations.", "The remaining notes are on the crystal's structure and ground state.", "r²SCAN puts Cu's and Ag's filled d levels too high, so such a compound's gap is typically 1 to 2 eV too narrow, and can close."], "structure": {"cell": {"a": 3.911}, "sites": [["Ag", "1a", 0, 0, 0], ["Mg", "1b", 0.5, 0.5, 0.5], ["F", "3c", 0, 0.5, 0.5]], "relaxed_in": "r²SCAN", "starting_structure": "a calculated one from the Alexandria database"}, "values": {"bulk_modulus_GPa": 92.9, "shear_modulus_GPa": 44.4, "young_modulus_GPa": 115, "poisson_ratio": 0.29, "elastically_stable": true, "elastic_constants_GPa": {"C11": 169, "C12": 54.8, "C44": 37.5}, "density_g_per_cm3": 5.25, "hydrostatic_bulk_modulus_GPa": 92.9, "bulk_modulus_bounds_GPa": [92.9, 92.9], "shear_modulus_bounds_GPa": [43.5, 45.3], "universal_anisotropy_index": 0.21, "bulk_over_shear_modulus": 2.09, "young_moduli_along_x_y_z_GPa": [142, 142, 142], "linear_compressibilities_along_x_y_z_per_TPa": [3.59, 3.59, 3.59], "longitudinal_sound_speed_km_per_s": 5.38, "transverse_sound_speed_km_per_s": 2.91, "mean_sound_speed_km_per_s": 3.25, "debye_temperature_K": 423, "minimum_lattice_thermal_conductivity_W_per_m_K": 1.2}, "ground_state": {"method": "r²SCAN", "program": "dft", "energy_above_hull_meV_per_atom": 15, "magnetic_order": "none"}, "notes_on_the_results": {"notes": ["The remaining notes are on the crystal's structure and ground state.", "The crystal lies 15 meV per atom above another structure of this formula, one from the Materials Project in space group R-3c."]}, "run_times": {"this_property": ["r²SCAN relaxation in a fixed cell for the elastic constants, 2 runs (5 atoms, 500 k-points, 1 step): 9 s each on 4 vCPUs (Intel Xeon)."]}}